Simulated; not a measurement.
{"material": "amorphous Mg₀.₆Al₀.₄O₁.₂ on Si", "family": "amorphous insulators on silicon, germanium and other cubic channels", "design": {"channel": "Si", "host": "Mg", "guest": "Al", "share": 0.4, "nitrogen": 0}, "what": "one periodic stack of amorphous Mg₀.₆Al₀.₄O₁.₂ and Si(001), with two interfaces", "formula": "Al26Mg39O94Si88", "method": "A stack is periodic, with two abrupt interfaces on Si(001), and has no native oxide, interlayer, hydrogen or fixed charge. The insulator has just enough extra anions to take the electrons of the faces' cut bonds. The insulator was melted and quenched between the faces by the learned potential PET-MAD, with every mass set to 25 u, under restraints that keep the channel whole, its back bonds free of anions, the anions apart and the film unpolarised. Then r²SCAN relaxed it for up to about eight steps at one k-point, with the channel's inner planes held, and lined up the two sides by the potentials at their atoms. The insulator's edges are medians over 6 cells of the glass alone, which PET-MAD quenched and r²SCAN relaxed. They are from PBE0 with 1/ε∞ of exact exchange, in one snapshot of PET-MAD's zero-point and 300 K vibrations. The channel's edges are HSE06's at r²SCAN's lattice, with the valence edge raised as spin–orbit coupling raises r²SCAN's. The code is our DFT code, but for the channel's lattice and spin–orbit shift and the glass's ε∞, which are VASP's.", "check_against_measurements": {"summary": "This method failed its check, against internal photoemission from one group on 12 channels and photoemission from seven groups on silicon. Between channels, a change in the insulator's conduction edge over the channel's valence edge was 0.68 eV off (root mean square), where 0.5 was allowed and predicting no change gives 0.70. A change of insulator was 0.69 eV off for electrons, against 0.64, and 0.87 for holes, against 0.92. Without silica, both were about twice as far off as predicting no change. Against internal photoemission, the conduction edges of insulators other than silica lay 0.5 eV too low on silicon, on average, and 0.5 eV too high on germanium. Barriers for holes were 0.7 eV too high on average, and Al₂O₃'s and HfO₂'s on silicon 0.9 to 2.3 eV too high. Nine of the alloy channels weren't compared, SiGe among them. The channel's gap, which the barrier for electrons subtracts, is unchecked, as are the density, the permittivity and the bonds.", "properties": {}}, "caveats": ["The potential feels no long-range field, and it sets where the ions near the interface end up, and so the interface's dipole. Melting eight pairs again in r²SCAN moved their mean barriers by up to 0.7 eV, and the standard errors leave that out.", "A stack has a gap if r²SCAN gives it over 0.3 eV at its one k-point. The others are averaged in, and the mean is unsound if they are the majority.", "By our own rule, a cell is partly crystallised if its cations' strongest Bragg peak is over half a perfect crystal's. Glassy ones have 0.15 to 0.4 of it, and some lie between.", "The hybrid's gaps of these glasses can miss those of real films by about 2 eV either way. Silica's is 9.9 eV against a measured 8.9 (Afanas'ev and Stesmans, 2000)."], "against_photoemission": "This very pair wasn't compared. In the check's MgO on Si, the insulator's conduction edge over the channel's valence edge is 0.80 eV below one group's measured value, and the barrier for holes is 0.31 eV above what follows from that group's gap of the insulator. This design may miss by another amount.", "this_stack": {"electron_barrier_ev": 1.289, "hole_barrier_ev": 3.993, "r2scan_gap_at_one_k_point_ev": 1.237}, "mean_of_all_stacks": {"electron_barrier_ev": 1.496, "hole_barrier_ev": 3.786, "percent_with_a_gap": 90.0}, "partly_crystallised": false, "strongest_bragg_peak_of_the_cations": 0.194, "mean_atom_of_the_channel_faces": {"bonds_to_insulator_anions": 2.0, "bonds_to_insulator_cations": 0.0, "bonds_along_the_face": 0.0, "share_with_under_four_bonds": 0.0}, "largest_force_left_ev_angstrom": 0.116, "quench_ps": 14.4, "structure_from_learned_potential": {"lattice_angstrom": [[10.88, 0.0, 0.0], [0.0, 10.88, 0.0], [0.0, 0.0, 31.269]], "sites_fractional": [["Si", 0.9716, 0.9782, 0.4372], ["Si", 0.2663, 0.2668, 0.432], ["Si", 0.0324, 0.5154, 0.4398], ["Si", 0.2251, 0.7359, 0.4383], ["Si", 0.5215, 0.0099, 0.4325], ["Si", 0.7192, 0.2291, 0.4354], ["Si", 0.4735, 0.4756, 0.4414], ["Si", 0.7647, 0.7694, 0.4337], ["Si", 0.1328, 0.3847, 0.3904], ["Si", 0.3751, 0.1216, 0.3919], ["Si", 0.1165, 0.8722, 0.3933], ["Si", 0.3731, 0.6255, 0.3966], ["Si", 0.6174, 0.3769, 0.394], ["Si", 0.8743, 0.1291, 0.3942], ["Si", 0.63, 0.8753, 0.3877], ["Si", 0.8814, 0.6211, 0.3964], ["Si", 0.0017, 0.2537, 0.3499], ["Si", 0.2465, 0.9972, 0.3495], ["Si", 0.9965, 0.7465, 0.3487], ["Si", 0.2559, 0.5063, 0.3475], ["Si", 0.499, 0.2493, 0.3483], ["Si", 0.7549, 0.0049, 0.3471], ["Si", 0.4973, 0.7474, 0.3493], ["Si", 0.7504, 0.5002, 0.3511], ["Si", 0.125, 0.125, 0.3044], ["Si", 0.375, 0.375, 0.3044], ["Si", 0.125, 0.625, 0.3044], ["Si", 0.375, 0.875, 0.3044], ["Si", 0.625, 0.125, 0.3044], ["Si", 0.875, 0.375, 0.3044], ["Si", 0.625, 0.625, 0.3044], ["Si", 0.875, 0.875, 0.3044], ["Si", 0.0, 0.0, 0.261], ["Si", 0.25, 0.25, 0.261], ["Si", 0.0, 0.5, 0.261], ["Si", 0.25, 0.75, 0.261], ["Si", 0.5, 0.0, 0.261], ["Si", 0.75, 0.25, 0.261], ["Si", 0.5, 0.5, 0.261], ["Si", 0.75, 0.75, 0.261], ["Si", 0.125, 0.375, 0.2175], ["Si", 0.375, 0.125, 0.2175], ["Si", 0.125, 0.875, 0.2175], ["Si", 0.375, 0.625, 0.2175], ["Si", 0.625, 0.375, 0.2175], ["Si", 0.875, 0.125, 0.2175], ["Si", 0.625, 0.875, 0.2175], ["Si", 0.875, 0.625, 0.2175], ["Si", 0.0, 0.25, 0.174], ["Si", 0.25, 0.0, 0.174], ["Si", 0.0, 0.75, 0.174], ["Si", 0.25, 0.5, 0.174], ["Si", 0.5, 0.25, 0.174], ["Si", 0.75, 0.0, 0.174], ["Si", 0.5, 0.75, 0.174], ["Si", 0.75, 0.5, 0.174], ["Si", 0.125, 0.125, 0.1305], ["Si", 0.375, 0.375, 0.1305], ["Si", 0.125, 0.625, 0.1305], ["Si", 0.375, 0.875, 0.1305], ["Si", 0.625, 0.125, 0.1305], ["Si", 0.875, 0.375, 0.1305], ["Si", 0.625, 0.625, 0.1305], ["Si", 0.875, 0.875, 0.1305], ["Si", 0.9985, 0.0053, 0.0888], ["Si", 0.2518, 0.2451, 0.0872], ["Si", 0.9971, 0.501, 0.0859], ["Si", 0.2513, 0.7499, 0.0856], ["Si", 0.5023, 0.9978, 0.084], ["Si", 0.7468, 0.2527, 0.0864], ["Si", 0.4911, 0.5087, 0.0881], ["Si", 0.7491, 0.7493, 0.0867], ["Si", 0.1224, 0.3686, 0.0453], ["Si", 0.3743, 0.1228, 0.0405], ["Si", 0.1227, 0.8813, 0.0467], ["Si", 0.3736, 0.6277, 0.0388], ["Si", 0.6145, 0.3835, 0.0472], ["Si", 0.878, 0.1287, 0.0435], ["Si", 0.6285, 0.8686, 0.0396], ["Si", 0.8703, 0.6247, 0.0419], ["Si", 0.0238, 0.23, 0.9982], ["Si", 0.2245, 0.0146, 0.9991], ["Si", 0.9892, 0.7694, 0.0042], ["Si", 0.2616, 0.4705, 0.0023], ["Si", 0.4777, 0.2788, 0.0019], ["Si", 0.7856, 0.975, 0.002], ["Si", 0.5229, 0.7268, 0.9926], ["Si", 0.7236, 0.5126, 0.0009], ["O", 0.6535, 0.1777, 0.6497], ["O", 0.7197, 0.6321, 0.6758], ["O", 0.1282, 0.6277, 0.4598], ["O", 0.9701, 0.2388, 0.5402], ["Al", 0.346, 0.1319, 0.5669], ["Al", 0.8928, 0.9394, 0.728], ["Mg", 0.3168, 0.223, 0.8469], ["O", 0.9402, 0.8615, 0.7761], ["Al", 0.6721, 0.307, 0.6856], ["Mg", 0.9723, 0.3833, 0.6539], ["O", 0.8779, 0.7475, 0.5808], ["Mg", 0.9393, 0.1858, 0.7064], ["O", 0.1777, 0.7906, 0.7079], ["O", 0.5545, 0.2328, 0.9608], ["O", 0.971, 0.4277, 0.7859], ["Mg", 0.5546, 0.8545, 0.761], ["O", 0.3048, 0.8756, 0.8774], ["O", 0.1912, 0.4887, 0.9559], ["Mg", 0.737, 0.2325, 0.9573], ["O", 0.173, 0.0331, 0.6306], ["O", 0.8883, 0.8718, 0.9842], ["O", 0.0769, 0.5704, 0.5695], ["Mg", 0.645, 0.6184, 0.5229], ["Al", 0.6434, 0.7778, 0.8626], ["Mg", 0.1771, 0.6898, 0.5295], ["Mg", 0.8191, 0.5115, 0.8065], ["O", 0.5409, 0.02, 0.7297], ["Al", 0.4289, 0.6009, 0.5919], ["O", 0.5918, 0.928, 0.8824], ["O", 0.4034, 0.5103, 0.8004], ["Al", 0.1183, 0.259, 0.516], ["O", 0.4614, 0.2323, 0.5454], ["O", 0.7343, 0.2795, 0.8973], ["O", 0.9871, 0.267, 0.9481], ["O", 0.0599, 0.7943, 0.8926], ["Mg", 0.5441, 0.5751, 0.6818], ["O", 0.3472, 0.9753, 0.5534], ["Mg", 0.6512, 0.0236, 0.681], ["O", 0.6177, 0.1201, 0.4495], ["O", 0.4188, 0.2593, 0.7957], ["Mg", 0.6792, 0.1038, 0.759], ["O", 0.9335, 0.2092, 0.6427], ["Mg", 0.1229, 0.8349, 0.7651], ["O", 0.9765, 0.2918, 0.8651], ["Mg", 0.9057, 0.0708, 0.529], ["O", 0.5918, 0.8183, 0.5557], ["O", 0.9867, 0.4293, 0.4776], ["O", 0.2045, 0.3879, 0.5291], ["O", 0.7276, 0.0402, 0.539], ["O", 0.8004, 0.0711, 0.7168], ["Mg", 0.439, 0.1825, 0.7346], ["O", 0.1915, 0.2883, 0.799], ["Mg", 0.7941, 0.1743, 0.608], ["O", 0.5102, 0.5139, 0.4904], ["O", 0.1793, 0.9818, 0.8], ["Al", 0.031, 0.297, 0.8112], ["O", 0.7752, 0.7681, 0.8963], ["O", 0.3455, 0.4668, 0.5865], ["Mg", 0.4193, 0.8373, 0.5223], ["Al", 0.0805, 0.2178, 0.9023], ["O", 0.1885, 0.1481, 0.5515], ["O", 0.1262, 0.1242, 0.987], ["O", 0.1893, 0.1989, 0.4693], ["O", 0.3814, 0.9106, 0.6467], ["O", 0.6509, 0.4509, 0.8253], ["O", 0.2521, 0.5962, 0.8939], ["Mg", 0.3469, 0.7708, 0.686], ["Al", 0.8236, 0.5383, 0.7058], ["O", 0.7957, 0.6068, 0.7549], ["O", 0.652, 0.1425, 0.8187], ["Al", 0.0665, 0.4563, 0.7408], ["O", 0.6237, 0.6156, 0.9814], ["O", 0.3627, 0.3532, 0.719], ["O", 0.8814, 0.6691, 0.8275], ["O", 0.4527, 0.9478, 0.8081], ["Al", 0.9137, 0.5889, 0.5767], ["Al", 0.9188, 0.7072, 0.8798], ["O", 0.9186, 0.8288, 0.683], ["O", 0.7447, 0.0481, 0.9588], ["O", 0.4642, 0.7891, 0.9496], ["Mg", 0.25, 0.8703, 0.5958], ["O", 0.4468, 0.6731, 0.6422], ["Mg", 0.6344, 0.1962, 0.5257], ["Al", 0.3317, 0.6294, 0.7693], ["Mg", 0.4312, 0.9625, 0.9188], ["Mg", 0.069, 0.1635, 0.6034], ["Mg", 0.8622, 0.3723, 0.5166], ["O", 0.9905, 0.5459, 0.699], ["O", 0.6703, 0.799, 0.8081], ["Mg", 0.5189, 0.8298, 0.615], ["O", 0.2196, 0.301, 0.8951], ["O", 0.7344, 0.8438, 0.7318], ["Al", 0.8103, 0.7527, 0.783], ["O", 0.3808, 0.1703, 0.6221], ["O", 0.7478, 0.2763, 0.4836], ["O", 0.2118, 0.519, 0.755], ["Mg", 0.3821, 0.7157, 0.8978], ["Al", 0.3181, 0.3808, 0.7728], ["Mg", 0.5508, 0.2747, 0.8999], ["O", 0.1124, 0.0653, 0.886], ["O", 0.0846, 0.7095, 0.971], ["Mg", 0.235, 0.2993, 0.6794], ["Mg", 0.5301, 0.2741, 0.6107], ["O", 0.3423, 0.7151, 0.5634], ["O", 0.8595, 0.493, 0.6192], ["O", 0.4985, 0.9367, 0.4768], ["Al", 0.7603, 0.7862, 0.6794], ["O", 0.3711, 0.3762, 0.9826], ["O", 0.3703, 0.3637, 0.4544], ["Mg", 0.1488, 0.1211, 0.7558], ["O", 0.4406, 0.4174, 0.8849], ["Al", 0.5116, 0.5154, 0.8442], ["O", 0.8559, 0.8844, 0.4498], ["Al", 0.3055, 0.8947, 0.8201], ["Mg", 0.0913, 0.9281, 0.6717], ["Mg", 0.7547, 0.8902, 0.583], ["Mg", 0.8817, 0.4017, 0.9131], ["O", 0.6138, 0.2636, 0.7358], ["O", 0.1159, 0.8519, 0.5474], ["O", 0.5806, 0.5553, 0.5781], ["O", 0.0337, 0.0255, 0.7186], ["Mg", 0.657, 0.9042, 0.5041], ["O", 0.2583, 0.9582, 0.9516], ["Mg", 0.1847, 0.9844, 0.5128], ["Al", 0.1836, 0.446, 0.5813], ["O", 0.5255, 0.6648, 0.8655], ["Al", 0.3151, 0.0571, 0.656], ["O", 0.679, 0.8811, 0.6423], ["O", 0.7829, 0.4167, 0.9672], ["O", 0.8635, 0.0171, 0.8643], ["Al", 0.0031, 0.8495, 0.5868], ["O", 0.0211, 0.0194, 0.484], ["O", 0.4487, 0.1261, 0.8788], ["O", 0.2837, 0.1224, 0.7061], ["Al", 0.5428, 0.0396, 0.8429], ["O", 0.9694, 0.566, 0.9049], ["O", 0.7973, 0.5238, 0.543], ["O", 0.2692, 0.8043, 0.4823], ["O", 0.6959, 0.7371, 0.4784], ["Al", 0.2909, 0.4404, 0.9095], ["O", 0.9758, 0.1587, 0.7909], ["O", 0.8139, 0.377, 0.6988], ["O", 0.4442, 0.6911, 0.7323], ["Al", 0.1624, 0.92, 0.9042], ["Mg", 0.3888, 0.3928, 0.5245], ["O", 0.1028, 0.7943, 0.627], ["O", 0.9224, 0.9922, 0.5873], ["Mg", 0.811, 0.1791, 0.8535], ["Mg", 0.0523, 0.699, 0.6764], ["O", 0.6969, 0.304, 0.576], ["Al", 0.1122, 0.6217, 0.9251], ["Mg", 0.5892, 0.3091, 0.7953], ["O", 0.1384, 0.3524, 0.6244], ["O", 0.2669, 0.7546, 0.7957], ["Mg", 0.7728, 0.9453, 0.9083], ["Al", 0.7066, 0.4607, 0.5959], ["O", 0.0775, 0.3137, 0.7128], ["Mg", 0.0041, 0.0089, 0.8279], ["O", 0.5999, 0.4158, 0.6499]]}, "structure_after_r2scan": {"lattice_angstrom": [[10.88, 0.0, 0.0], [0.0, 10.88, 0.0], [0.0, 0.0, 31.269]], "sites_fractional": [["Si", 0.9734, 0.9791, 0.4364], ["Si", 0.2684, 0.2655, 0.4312], ["Si", 0.0356, 0.5024, 0.4389], ["Si", 0.2278, 0.7234, 0.4379], ["Si", 0.5232, 0.0115, 0.4307], ["Si", 0.7218, 0.2294, 0.4335], ["Si", 0.4759, 0.4735, 0.4388], ["Si", 0.7662, 0.7708, 0.4334], ["Si", 0.1347, 0.3793, 0.3885], ["Si", 0.3748, 0.1195, 0.3913], ["Si", 0.1205, 0.869, 0.395], ["Si", 0.3748, 0.622, 0.3949], ["Si", 0.6191, 0.3753, 0.3924], ["Si", 0.8758, 0.1276, 0.3931], ["Si", 0.6314, 0.8743, 0.3871], ["Si", 0.8798, 0.6149, 0.3981], ["Si", 0.0012, 0.2518, 0.3487], ["Si", 0.2454, 0.995, 0.3493], ["Si", 0.9967, 0.7446, 0.3499], ["Si", 0.2557, 0.5049, 0.3464], ["Si", 0.4981, 0.2484, 0.3477], ["Si", 0.7546, 0.0044, 0.3464], ["Si", 0.4979, 0.7474, 0.3486], ["Si", 0.7507, 0.5003, 0.3503], ["Si", 0.125, 0.125, 0.3044], ["Si", 0.375, 0.375, 0.3044], ["Si", 0.125, 0.625, 0.3044], ["Si", 0.375, 0.875, 0.3044], ["Si", 0.625, 0.125, 0.3044], ["Si", 0.875, 0.375, 0.3044], ["Si", 0.625, 0.625, 0.3044], ["Si", 0.875, 0.875, 0.3044], ["Si", 0.0, 0.0, 0.261], ["Si", 0.25, 0.25, 0.261], ["Si", 0.0, 0.5, 0.261], ["Si", 0.25, 0.75, 0.261], ["Si", 0.5, 0.0, 0.261], ["Si", 0.75, 0.25, 0.261], ["Si", 0.5, 0.5, 0.261], ["Si", 0.75, 0.75, 0.261], ["Si", 0.125, 0.375, 0.2175], ["Si", 0.375, 0.125, 0.2175], ["Si", 0.125, 0.875, 0.2175], ["Si", 0.375, 0.625, 0.2175], ["Si", 0.625, 0.375, 0.2175], ["Si", 0.875, 0.125, 0.2175], ["Si", 0.625, 0.875, 0.2175], ["Si", 0.875, 0.625, 0.2175], ["Si", 0.0, 0.25, 0.174], ["Si", 0.25, 0.0, 0.174], ["Si", 0.0, 0.75, 0.174], ["Si", 0.25, 0.5, 0.174], ["Si", 0.5, 0.25, 0.174], ["Si", 0.75, 0.0, 0.174], ["Si", 0.5, 0.75, 0.174], ["Si", 0.75, 0.5, 0.174], ["Si", 0.125, 0.125, 0.1305], ["Si", 0.375, 0.375, 0.1305], ["Si", 0.125, 0.625, 0.1305], ["Si", 0.375, 0.875, 0.1305], ["Si", 0.625, 0.125, 0.1305], ["Si", 0.875, 0.375, 0.1305], ["Si", 0.625, 0.625, 0.1305], ["Si", 0.875, 0.875, 0.1305], ["Si", 1.0, 0.0049, 0.0886], ["Si", 0.2508, 0.246, 0.0864], ["Si", 0.9971, 0.501, 0.086], ["Si", 0.2523, 0.7497, 0.0857], ["Si", 0.5032, 0.9968, 0.0843], ["Si", 0.7483, 0.2522, 0.0866], ["Si", 0.4921, 0.5077, 0.0877], ["Si", 0.7486, 0.7498, 0.0865], ["Si", 0.1226, 0.3722, 0.0437], ["Si", 0.3758, 0.1212, 0.0406], ["Si", 0.125, 0.881, 0.0465], ["Si", 0.3748, 0.6291, 0.0382], ["Si", 0.6175, 0.3821, 0.0472], ["Si", 0.8793, 0.1299, 0.0431], ["Si", 0.6293, 0.8707, 0.0388], ["Si", 0.87, 0.6248, 0.0422], ["Si", 0.0255, 0.2312, 0.9974], ["Si", 0.2251, 0.0155, 0.999], ["Si", 0.99, 0.7689, 0.005], ["Si", 0.2657, 0.4717, 0.001], ["Si", 0.4809, 0.2762, 0.0026], ["Si", 0.7882, 0.9762, 0.0013], ["Si", 0.5242, 0.7286, 0.992], ["Si", 0.7234, 0.5142, 0.001], ["O", 0.6599, 0.1893, 0.647], ["O", 0.7225, 0.6419, 0.6754], ["O", 0.1263, 0.6176, 0.4564], ["O", 0.9687, 0.2491, 0.5413], ["Al", 0.3455, 0.1501, 0.565], ["Al", 0.8964, 0.9503, 0.726], ["Mg", 0.3182, 0.2307, 0.8435], ["O", 0.9439, 0.875, 0.7747], ["Al", 0.6785, 0.3172, 0.6834], ["Mg", 0.9742, 0.3986, 0.6514], ["O", 0.8799, 0.7604, 0.5768], ["Mg", 0.9445, 0.1975, 0.7041], ["O", 0.181, 0.8027, 0.7043], ["O", 0.5543, 0.2329, 0.9602], ["O", 0.975, 0.4397, 0.7841], ["Mg", 0.5576, 0.8661, 0.7594], ["O", 0.3063, 0.8853, 0.8757], ["O", 0.2037, 0.4951, 0.9536], ["Mg", 0.737, 0.2349, 0.9565], ["O", 0.1761, 0.0494, 0.6283], ["O", 0.8913, 0.8726, 0.9848], ["O", 0.0798, 0.585, 0.5683], ["Mg", 0.65, 0.6154, 0.5187], ["Al", 0.645, 0.7879, 0.8612], ["Mg", 0.1857, 0.7043, 0.532], ["Mg", 0.8241, 0.5244, 0.8054], ["O", 0.5447, 0.0314, 0.7275], ["Al", 0.4352, 0.6147, 0.5914], ["O", 0.5931, 0.9381, 0.881], ["O", 0.4059, 0.5227, 0.7988], ["Al", 0.1103, 0.2872, 0.512], ["O", 0.4645, 0.2469, 0.5441], ["O", 0.7338, 0.2844, 0.8967], ["O", 0.9906, 0.2701, 0.9471], ["O", 0.0626, 0.7981, 0.8948], ["Mg", 0.5467, 0.5846, 0.6826], ["O", 0.3419, 0.9949, 0.5493], ["Mg", 0.6547, 0.0359, 0.6787], ["O", 0.6198, 0.1215, 0.4473], ["O", 0.4224, 0.2714, 0.7933], ["Mg", 0.6838, 0.1131, 0.7568], ["O", 0.9386, 0.2237, 0.641], ["Mg", 0.1275, 0.8522, 0.7611], ["O", 0.9772, 0.3, 0.8632], ["Mg", 0.9025, 0.0839, 0.5273], ["O", 0.5895, 0.8371, 0.5559], ["O", 0.0041, 0.4072, 0.4777], ["O", 0.2081, 0.4073, 0.5272], ["O", 0.7261, 0.0518, 0.5369], ["O", 0.8053, 0.0822, 0.7142], ["Mg", 0.4439, 0.195, 0.7322], ["O", 0.1946, 0.3004, 0.7968], ["Mg", 0.8026, 0.1855, 0.6052], ["O", 0.5154, 0.5136, 0.4875], ["O", 0.1832, 0.9963, 0.7981], ["Al", 0.0338, 0.3085, 0.8093], ["O", 0.7758, 0.7776, 0.8955], ["O", 0.3496, 0.4829, 0.5848], ["Mg", 0.4167, 0.8498, 0.5218], ["Al", 0.0815, 0.225, 0.9], ["O", 0.1891, 0.1759, 0.5505], ["O", 0.1271, 0.1246, 0.9867], ["O", 0.1905, 0.2045, 0.4699], ["O", 0.3828, 0.9235, 0.6447], ["O", 0.6542, 0.4614, 0.8235], ["O", 0.2481, 0.6069, 0.8903], ["Mg", 0.3507, 0.7825, 0.6841], ["Al", 0.8281, 0.5503, 0.7051], ["O", 0.8014, 0.6193, 0.754], ["O", 0.6545, 0.1516, 0.8167], ["Al", 0.0704, 0.468, 0.7388], ["O", 0.6241, 0.6165, 0.9808], ["O", 0.3698, 0.3679, 0.7167], ["O", 0.884, 0.6825, 0.8267], ["O", 0.4549, 0.9591, 0.8065], ["Al", 0.9152, 0.6016, 0.5726], ["Al", 0.9188, 0.7155, 0.8794], ["O", 0.9205, 0.8396, 0.6812], ["O", 0.7494, 0.05, 0.958], ["O", 0.4657, 0.7908, 0.9488], ["Mg", 0.251, 0.8894, 0.594], ["O", 0.4546, 0.6828, 0.6421], ["Mg", 0.6348, 0.2072, 0.524], ["Al", 0.3334, 0.6417, 0.7677], ["Mg", 0.4333, 0.971, 0.9175], ["Mg", 0.0745, 0.1854, 0.6014], ["Mg", 0.8594, 0.3771, 0.5165], ["O", 0.9943, 0.5576, 0.697], ["O", 0.6736, 0.8116, 0.807], ["Mg", 0.5201, 0.8406, 0.6143], ["O", 0.2196, 0.3096, 0.8914], ["O", 0.7389, 0.8551, 0.731], ["Al", 0.8136, 0.7657, 0.7818], ["O", 0.3855, 0.1825, 0.6203], ["O", 0.7508, 0.2806, 0.4812], ["O", 0.2157, 0.5306, 0.7528], ["Mg", 0.3821, 0.7233, 0.8958], ["Al", 0.3221, 0.3935, 0.7704], ["Mg", 0.5491, 0.284, 0.8996], ["O", 0.114, 0.0721, 0.8852], ["O", 0.0836, 0.705, 0.9722], ["Mg", 0.2399, 0.3143, 0.6778], ["Mg", 0.5349, 0.2833, 0.6087], ["O", 0.3466, 0.7346, 0.5666], ["O", 0.8603, 0.5063, 0.6152], ["O", 0.496, 0.9422, 0.4752], ["Al", 0.7622, 0.7964, 0.6787], ["O", 0.3747, 0.3739, 0.9856], ["O", 0.372, 0.3641, 0.4525], ["Mg", 0.1526, 0.1363, 0.7532], ["O", 0.4415, 0.4295, 0.8832], ["Al", 0.5146, 0.5261, 0.8422], ["O", 0.8606, 0.8828, 0.4489], ["Al", 0.3074, 0.9067, 0.8184], ["Mg", 0.0911, 0.9419, 0.6681], ["Mg", 0.7542, 0.9006, 0.582], ["Mg", 0.8823, 0.4076, 0.9126], ["O", 0.6202, 0.2744, 0.7335], ["O", 0.1196, 0.8705, 0.544], ["O", 0.5864, 0.5676, 0.5757], ["O", 0.0391, 0.0347, 0.717], ["Mg", 0.6541, 0.9125, 0.5036], ["O", 0.2592, 0.9606, 0.9511], ["Mg", 0.1792, 0.0197, 0.5135], ["Al", 0.188, 0.4616, 0.5798], ["O", 0.5275, 0.675, 0.8638], ["Al", 0.3181, 0.0704, 0.6541], ["O", 0.6806, 0.8905, 0.6417], ["O", 0.7836, 0.4202, 0.9666], ["O", 0.8662, 0.0271, 0.8615], ["Al", 0.0039, 0.8636, 0.5827], ["O", 0.0163, 0.0307, 0.4827], ["O", 0.4497, 0.1365, 0.8767], ["O", 0.2879, 0.1367, 0.7041], ["Al", 0.5451, 0.0497, 0.8413], ["O", 0.969, 0.5731, 0.9039], ["O", 0.8079, 0.5376, 0.5362], ["O", 0.2827, 0.7764, 0.4824], ["O", 0.6928, 0.7446, 0.4777], ["Al", 0.2878, 0.4516, 0.9043], ["O", 0.9782, 0.1715, 0.7881], ["O", 0.8183, 0.3897, 0.6966], ["O", 0.4471, 0.7032, 0.7312], ["Al", 0.1643, 0.9275, 0.9032], ["Mg", 0.3902, 0.4055, 0.523], ["O", 0.1021, 0.8103, 0.6235], ["O", 0.92, 0.0042, 0.5854], ["Mg", 0.8124, 0.1892, 0.8518], ["Mg", 0.0551, 0.7115, 0.6728], ["O", 0.7024, 0.3177, 0.5735], ["Al", 0.1119, 0.6333, 0.9231], ["Mg", 0.5932, 0.3192, 0.7932], ["O", 0.1423, 0.3697, 0.6232], ["O", 0.2683, 0.7682, 0.7932], ["Mg", 0.7748, 0.9556, 0.9056], ["Al", 0.7054, 0.471, 0.5972], ["O", 0.0829, 0.3248, 0.7115], ["Mg", 0.0034, 0.0191, 0.8235], ["O", 0.6063, 0.4266, 0.6475]]}, "definitions": "The barrier for holes is the channel's valence edge less the insulator's, and that for electrons is the insulator's conduction edge less the channel's. By our own rule, the glass's valence edge passes over one filled level for every 20 anions, which in oxides usually puts it 0.2 to 0.7 eV under the highest, and with nitrogen can put it further. Its conduction edge passes over up to as many empty levels that are spread over fewer than ten atoms.", "run_times": ["r²SCAN and HSE06 on the channel's crystal in our DFT code (8 atoms): 26 s on 16 vCPUs (Intel Xeon).", "melt, quench and vibrations of the glass with PET-MAD, 6 runs (132 atoms): 1,480 to 3,333 s each on 4 vCPUs (AMD EPYC, Intel Xeon).", "r²SCAN relaxation of the glass in our DFT code, 6 runs (132 atoms): 103 to 296 s each on 16 vCPUs (AMD EPYC).", "levels of the glass in our DFT code, once with HSE06 and twice with dielectric-dependent PBE0, 6 runs (132 atoms): 271 to 443 s each on 16 vCPUs (AMD EPYC).", "melt and quench of the insulator on the channel with PET-MAD, 10 runs (247 atoms): 664 to 3,543 s each on 16 vCPUs (AMD EPYC, Intel Xeon).", "r²SCAN relaxation of the stack in our DFT code, 10 runs (247 atoms): 98 to 469 s each on 16 vCPUs (AMD EPYC, Intel Xeon)."]}